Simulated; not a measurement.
{"formula": "YbAgS2", "space_group": "I4_1/amd", "property": "Bader charges", "method": {"name": "r²SCAN, with Bader's analysis of the density", "program": "our DFT code", "known_error": "In our tests on over 100 crystals, our DFT code's and VASP's mean charges of an element differed by 0.01 e in the median, and by about 0.3 e at most, in perchlorates, where our DFT code's match a calculation with all the electrons."}, "notes": ["A Bader charge is not an oxidation state: in a salt it's usually smaller, and in an alloy it also counts how the atoms share the space.", "Our own script averages the atoms' charges, and gives any maximum of the density on a bond between two like atoms of a non-metal or metalloid to those atoms.", "Electrons between the atoms, as in an electride, count as an atom's unless the density has a maximum there.", "The values leave out spin–orbit coupling.", "The remaining notes are on the crystal's structure and ground state.", "r²SCAN binds trivalent Yb too weakly, by about 0.6 eV for each Yb atom beyond its usual error, and divalent YbCl₂ by 0.4, in our tests against measurement. It also puts Yb's filled 4f levels too high, which narrows the gap of a compound of divalent Yb or closes it.", "r²SCAN can give a metal moments that are too large, or that the real one lacks, and can choose the wrong order."], "caution": "The crystal's structure or ground state is in some doubt; see the notes after the results.", "structure": {"origin_choice": 2, "cell": {"a": 5.36, "c": 11.713}, "sites": [["Ag", "4a", 0, 0.75, 0.125], ["Yb", "4b", 0, 0.25, 0.375], ["S", "8e", 0, 0.25, 0.1384]], "relaxed_in": "r²SCAN", "starting_structure": "a calculated one from the Materials Project"}, "values": {"mean_charges_e": {"Ag": 0.51, "Yb": 1.81, "S": -1.16}, "mean_basin_volumes_Å3": {"Ag": 19.0, "Yb": 14.4, "S": 25.4}}, "ground_state": {"method": "r²SCAN", "program": "our DFT code", "energy_above_hull_meV_per_atom": 0, "magnetic_order": "ferromagnetic", "kind_of_order_is_decided_in_this_method": false}, "notes_on_the_results": {"notes": ["The remaining notes are on the crystal's structure and ground state.", "The magnetic order is undecided, since the lowest states are too close to rank with confidence.", "A distortion to a lower symmetry strains the crystal by up to 0.5%, which is averaged out in the structure that is given.", "With an open 4f shell on Yb, the crystal may really have a gap: in our tests r²SCAN left none in NaYbS₂, to which HSE06 gave 2.2 eV.", "Spin–orbit coupling takes the ground state's density of states at the Fermi level from 0.89 to 1.67 per eV per atom. So large a change may come from a sharp peak, and is then unreliable."]}, "run_times": {"this_property": ["Our DFT code, r²SCAN single point with Bader charges (32 atoms, 256 k-points, spin-polarised): 13 min on 16 vCPUs (AMD EPYC)."]}}